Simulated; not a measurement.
{"material": "amorphous SiO₂/largely crystalline HfO₂ with an oxide layer of 50% Tm and 50% Zr", "family": "dipole layers between amorphous silica and largely crystalline hafnia", "design": {"dopant": "Tm", "codopant": "Zr", "share": 50}, "added_cations_1e14_per_cm2": {"Tm": 3.63, "Zr": 3.63}, "method": "Learned potentials made this structure. NEP89 quenched the two films, and PET-MAD relaxed them, and then, with every mass set to 25 u, melted the middle of the stack at 5000 K, held it at 3200 K for 4.5 ps, cooled it to 1400 K in 9 ps and then to 100 K, and relaxed it. r²SCAN in our DFT code at 500 eV (PAW, Γ point, dipole correction) then relaxed it for up to 12 steps, towards 0.12 eV/Å. Atoms tagged 0 stayed where the potentials put them, and those tagged 2 moved as one body. The undoped stacks' and crystalline oxides' values were calculated beforehand in our DFT code, with the same PAW files. A threshold shift is the vacuum step of a blank, which is the same stack with a layer of HfO₂, less this stack's. The learned potential is poor for open 4f shells, so it melted Lu in place of Tm, and only the DFT relaxation tells the two apart. There Tm is trivalent, with its 4f electrons held in the core, so their levels are left out of the gap.", "check_against_measurements": "This method missed its check: for six elements, differences between mean shifts were 0.32 V off, where 0.25 was allowed and predicting no change gives 0.44. That supports a large change's direction, and not its size. The other quantities are unchecked. No measured shift was compared for Tm. No measured shift was compared for Zr.", "limits": "There is no silicon channel, gate metal or fixed charge, and the layer was put at the interface by hand. The potentials have no explicit long-range electrostatics. PET-MAD's energies favour large dipoles more than r²SCAN's do, so it probably exaggerates differences between layers. The slab's free faces can set its gap. The melt's height is fixed by an assumed volume for each oxide, which the added thickness mostly repeats.", "note": "This is one small glass. Its step scatters from glass to glass by 0.6 to 1.2 V, depending on the layer, so only the mean of many is a prediction. A state's shares are as our DFT code divides it among the atoms, and another division would give other shares.", "caution": "Some of these results are doubtful; see the notes after them.", "zero_of_the_shifts": "The blank only adds HfO₂ to HfO₂, which should shift nothing, yet its vacuum step lies 0.26 ± 0.05 V from that of the stack with no layer, for an unknown cause. So the zero of these shifts is unsure by about that much, and those from the blank were mostly more negative than the measured ones. This layer's mean shift is negative from the blank and positive from the stack with no layer, so the calculation doesn't show which way it moves a threshold.", "threshold_shift_of_all_cells_V": {"mean": -0.135, "standard_error": 0.071, "cells": 128, "mean_from_the_stack_with_no_layer": 0.13}, "r2SCAN": {"vacuum_step_hafnia_less_silica_eV": -1.28, "slab_gap_eV": 4.368, "highest_filled_state_shares": {"O": 0.94, "Si": 0.0, "Hf": 0.04, "Tm": 0.0, "Zr": 0.01}, "lowest_empty_state_shares": {"O": 0.4, "Si": 0.0, "Hf": 0.5, "Tm": 0.01, "Zr": 0.1}, "threshold_shift_V": -0.36, "largest_force_left_eV_per_angstrom": 0.103, "dopants": {"Tm": {"effective_coordination_number": 4.9, "oxygen_bond_angstrom": 2.193, "share_of_its_oxygens_on_Si": 0.59, "share_of_its_oxygens_on_Hf": 0.41}, "Zr": {"effective_coordination_number": 5.44, "oxygen_bond_angstrom": 2.083, "share_of_its_oxygens_on_Si": 0.15, "share_of_its_oxygens_on_Hf": 0.8}}, "Si_O_Si_bridges": 42, "oxygens_on_one_Si": 12, "O_O_bonds": 0}, "HSE06_on_that_structure": {"vacuum_step_hafnia_less_silica_eV": -1.392, "slab_gap_eV": 5.419}, "structure_from_the_learned_potentials": {"cell_angstrom": [10.5, 10.5, 29.0], "elements": "O O Si O Si O Si O O O O Si O Si O O Si O O O O O O Si O O O O Si O O O Si Si Si O O Si O O Si O Si O O Si Si O O Si O Si Si O Si Si O O O O O O O O O O O Si O O Si Si O O Hf Hf O O O Hf Hf O O O O Hf Hf O Hf O Hf Hf O O O O O O O Hf Hf O O O O O O O O O Hf Hf O O O Hf Hf O O Hf O Hf O O O O Hf O Hf Hf O Hf Hf O O O O O Hf O Hf O O O O O Tm O O O Zr O O O O Tm O Tm O Tm Zr O O Zr O Zr", "tags": "0000110011101101010100000011000010000101101100111010111101000110010010101112212211121221222121112122111121111221121212222122211122211222121212211111111111111111111111", "positions_angstrom": [[2.664, 7.051, 7.435], [5.564, 3.476, 7.907], [6.219, 0.589, 6.937], [2.446, 10.055, 8.847], [3.482, 1.322, 16.577], [8.253, 10.416, 10.397], [6.163, 3.412, 6.406], [1.375, 8.033, 5.402], [5.499, 0.132, 13.06], [6.608, 6.822, 10.018], [10.076, 5.329, 18.186], [8.824, 4.387, 7.224], [4.814, 5.983, 11.753], [4.931, 4.341, 11.806], [7.292, 1.156, 8.049], [0.198, 6.283, 11.95], [5.41, 6.345, 5.913], [3.988, 7.24, 9.696], [6.736, 7.254, 5.603], [0.262, 10.334, 9.94], [0.376, 8.959, 7.654], [8.032, 5.595, 7.904], [9.531, 3.603, 8.464], [0.558, 3.048, 8.486], [3.46, 4.846, 8.485], [6.916, 9.828, 6.202], [1.364, 9.21, 13.941], [5.779, 0.553, 10.282], [0.179, 8.973, 6.056], [4.008, 6.889, 5.219], [3.392, 2.081, 8.507], [5.607, 4.732, 5.589], [10.31, 4.76, 12.676], [7.649, 8.38, 6.394], [3.836, 6.4, 8.362], [9.908, 4.815, 6.084], [5.872, 1.86, 5.94], [9.681, 10.219, 11.119], [5.21, 6.528, 7.511], [1.102, 7.89, 9.93], [7.781, 3.102, 11.951], [7.77, 8.082, 8.004], [5.205, 7.209, 10.761], [9.194, 6.786, 9.834], [9.162, 8.438, 5.756], [3.307, 0.58, 7.884], [7.839, 6.796, 8.96], [7.766, 2.094, 13.198], [1.075, 3.822, 12.726], [0.934, 4.253, 5.978], [2.269, 0.295, 16.742], [4.21, 3.451, 8.77], [7.253, 1.032, 9.734], [4.078, 3.802, 13.09], [1.077, 9.275, 9.05], [5.02, 10.335, 11.529], [0.987, 2.714, 5.356], [4.472, 3.562, 10.42], [1.383, 4.032, 7.508], [1.86, 5.415, 5.345], [4.829, 0.07, 7.633], [1.112, 2.911, 9.956], [7.655, 2.413, 10.457], [2.594, 0.757, 6.429], [7.766, 3.491, 6.425], [6.489, 4.078, 12.068], [0.278, 0.039, 5.549], [2.464, 6.873, 5.815], [5.188, 8.684, 11.42], [0.528, 1.597, 7.738], [10.336, 7.349, 10.78], [1.073, 1.298, 6.208], [8.374, 3.803, 16.221], [2.487, 3.13, 19.396], [8.807, 5.42, 19.693], [2.478, 8.714, 23.361], [1.008, 8.716, 21.967], [7.274, 1.812, 18.0], [8.979, 8.725, 21.76], [2.48, 1.712, 23.36], [8.892, 8.742, 19.665], [10.205, 10.421, 20.045], [10.042, 7.072, 20.182], [1.333, 10.465, 23.781], [10.421, 1.87, 18.236], [2.479, 5.21, 23.358], [10.396, 3.463, 22.245], [5.218, 5.128, 18.159], [7.733, 5.215, 23.345], [3.777, 6.962, 23.73], [5.142, 6.964, 22.255], [3.722, 1.615, 19.732], [3.776, 10.463, 23.736], [7.707, 0.045, 19.701], [9.968, 8.918, 17.937], [4.55, 1.239, 17.841], [8.979, 1.714, 21.763], [7.731, 3.689, 19.443], [1.011, 5.212, 21.962], [5.14, 10.464, 22.257], [3.844, 4.921, 19.63], [7.446, 7.031, 20.009], [4.98, 10.451, 20.084], [2.401, 0.055, 19.448], [3.725, 8.718, 21.775], [2.23, 5.423, 18.602], [8.557, 7.286, 15.555], [4.932, 3.29, 20.158], [3.522, 5.851, 15.702], [6.255, 8.715, 21.961], [5.143, 3.463, 22.254], [0.894, 3.768, 18.275], [10.184, 3.591, 20.103], [6.257, 1.712, 21.968], [9.123, 9.461, 14.205], [10.398, 6.964, 22.243], [3.556, 8.808, 19.509], [9.03, 6.967, 23.713], [6.586, 10.462, 23.779], [7.732, 8.715, 23.346], [8.983, 5.216, 21.76], [0.206, 0.265, 14.261], [1.332, 3.464, 23.781], [9.028, 10.467, 23.723], [3.729, 1.711, 21.774], [0.96, 4.65, 16.404], [0.745, 10.474, 18.085], [2.93, 2.848, 16.493], [7.734, 1.713, 23.351], [10.394, 10.467, 22.248], [3.777, 3.459, 23.73], [6.335, 10.462, 18.21], [8.782, 1.882, 19.558], [6.257, 5.215, 21.96], [6.588, 3.467, 23.776], [1.335, 6.961, 23.776], [4.596, 6.919, 20.014], [9.027, 3.466, 23.716], [2.023, 6.495, 16.869], [3.729, 5.21, 21.774], [6.86, 3.774, 17.468], [1.011, 1.715, 21.966], [6.588, 6.966, 23.774], [7.487, 8.651, 17.999], [4.321, 0.968, 15.24], [6.997, 10.406, 16.161], [10.214, 7.625, 13.928], [3.441, 0.316, 11.652], [5.654, 3.365, 15.74], [7.656, 5.753, 17.73], [6.179, 7.013, 18.493], [9.817, 5.402, 14.083], [10.25, 0.765, 12.222], [0.567, 7.198, 15.809], [10.176, 0.191, 16.192], [1.674, 2.079, 11.746], [9.076, 4.082, 11.883], [3.263, 10.34, 13.756], [2.312, 8.097, 18.166], [6.429, 1.333, 14.623], [8.669, 9.182, 16.231], [1.869, 1.348, 13.823], [9.764, 8.635, 11.658], [3.874, 4.026, 15.126], [5.01, 8.746, 18.122], [9.432, 5.494, 16.181]]}, "structure_after_r2SCAN": {"cell_angstrom": [10.5, 10.5, 29.0], "elements": "O O Si O Si O Si O O O O Si O Si O O Si O O O O O O Si O O O O Si O O O Si Si Si O O Si O O Si O Si O O Si Si O O Si O Si Si O Si Si O O O O O O O O O O O Si O O Si Si O O Hf Hf O O O Hf Hf O O O O Hf Hf O Hf O Hf Hf O O O O O O O Hf Hf O O O O O O O O O Hf Hf O O O Hf Hf O O Hf O Hf O O O O Hf O Hf Hf O Hf Hf O O O O O Hf O Hf O O O O O Tm O O O Zr O O O O Tm O Tm O Tm Zr O O Zr O Zr", "tags": "0000110011101101010100000011000010000101101100111010111101000110010010101112212211121221222121112122111121111221121212222122211122211222121212211111111111111111111111", "positions_angstrom": [[2.664, 7.051, 7.435], [5.564, 3.476, 7.907], [6.219, 0.589, 6.937], [2.446, 10.055, 8.847], [3.534, 1.315, 16.451], [8.239, 10.432, 10.425], [6.163, 3.412, 6.406], [1.375, 8.033, 5.402], [5.575, 0.147, 12.995], [6.622, 6.791, 10.008], [10.164, 5.337, 18.028], [8.824, 4.387, 7.224], [4.818, 5.987, 11.741], [4.975, 4.351, 11.772], [7.292, 1.156, 8.049], [0.261, 6.281, 11.871], [5.41, 6.345, 5.913], [4.001, 7.248, 9.689], [6.736, 7.254, 5.603], [0.224, 10.338, 9.878], [0.376, 8.959, 7.654], [8.032, 5.595, 7.904], [9.531, 3.603, 8.464], [0.558, 3.048, 8.486], [3.46, 4.846, 8.485], [6.916, 9.828, 6.202], [1.374, 9.207, 13.848], [5.783, 0.57, 10.242], [0.179, 8.973, 6.056], [4.008, 6.889, 5.219], [3.392, 2.081, 8.507], [5.607, 4.732, 5.589], [10.364, 4.766, 12.584], [7.649, 8.38, 6.394], [3.836, 6.4, 8.362], [9.908, 4.815, 6.084], [5.872, 1.86, 5.94], [9.691, 10.234, 11.094], [5.21, 6.528, 7.511], [1.147, 7.902, 9.907], [7.83, 3.146, 11.865], [7.77, 8.082, 8.004], [5.226, 7.203, 10.744], [9.219, 6.8, 9.802], [9.162, 8.438, 5.756], [3.307, 0.58, 7.884], [7.852, 6.795, 8.953], [7.826, 2.146, 13.113], [1.142, 3.845, 12.68], [0.934, 4.253, 5.978], [2.349, 0.248, 16.581], [4.21, 3.451, 8.77], [7.262, 1.042, 9.72], [4.128, 3.766, 13.038], [1.08, 9.283, 9.036], [5.063, 10.325, 11.491], [0.987, 2.714, 5.356], [4.477, 3.554, 10.413], [1.383, 4.032, 7.508], [1.86, 5.415, 5.345], [4.829, 0.07, 7.633], [1.131, 2.923, 9.946], [7.665, 2.444, 10.39], [2.594, 0.757, 6.429], [7.766, 3.491, 6.425], [6.545, 4.133, 11.992], [0.278, 0.039, 5.549], [2.464, 6.873, 5.815], [5.246, 8.677, 11.397], [0.528, 1.597, 7.738], [10.372, 7.359, 10.729], [1.073, 1.298, 6.208], [8.428, 3.785, 16.091], [2.562, 3.134, 19.248], [8.881, 5.418, 19.528], [2.545, 8.71, 23.196], [1.075, 8.713, 21.802], [7.342, 1.809, 17.852], [9.046, 8.721, 21.595], [2.547, 1.708, 23.195], [8.951, 8.731, 19.512], [10.283, 10.4, 19.887], [10.111, 7.066, 20.019], [1.399, 10.461, 23.616], [10.519, 1.851, 18.099], [2.546, 5.206, 23.193], [10.463, 3.459, 22.08], [5.277, 5.129, 18.0], [7.8, 5.211, 23.18], [3.844, 6.958, 23.565], [5.209, 6.96, 22.09], [3.78, 1.619, 19.582], [3.843, 10.459, 23.57], [7.789, 0.048, 19.551], [10.025, 8.883, 17.794], [4.614, 1.24, 17.697], [9.046, 1.71, 21.598], [7.809, 3.682, 19.296], [1.078, 5.208, 21.797], [5.207, 10.46, 22.092], [3.909, 4.915, 19.471], [7.5, 7.011, 19.861], [5.05, 10.452, 19.925], [2.475, 0.061, 19.293], [3.792, 8.714, 21.609], [2.287, 5.418, 18.464], [8.585, 7.29, 15.416], [5.005, 3.29, 19.993], [3.565, 5.887, 15.607], [6.321, 8.711, 21.796], [5.21, 3.459, 22.089], [0.977, 3.754, 18.115], [10.261, 3.594, 19.935], [6.324, 1.708, 21.803], [9.154, 9.498, 14.102], [10.465, 6.96, 22.078], [3.621, 8.809, 19.35], [9.096, 6.963, 23.548], [6.653, 10.458, 23.614], [7.798, 8.711, 23.181], [9.049, 5.212, 21.594], [0.248, 0.286, 14.178], [1.399, 3.46, 23.616], [9.095, 10.463, 23.558], [3.795, 1.707, 21.609], [1.026, 4.648, 16.244], [0.814, 10.427, 17.946], [2.952, 2.836, 16.412], [7.801, 1.709, 23.185], [10.461, 10.463, 22.082], [3.844, 3.456, 23.565], [6.399, 10.467, 18.082], [8.864, 1.878, 19.389], [6.324, 5.211, 21.795], [6.654, 3.464, 23.61], [1.402, 6.957, 23.611], [4.655, 6.922, 19.846], [9.094, 3.462, 23.551], [2.036, 6.502, 16.751], [3.795, 5.206, 21.609], [6.92, 3.775, 17.339], [1.077, 1.711, 21.8], [6.655, 6.962, 23.609], [7.534, 8.651, 17.878], [4.377, 1.007, 15.114], [7.036, 10.394, 16.044], [10.219, 7.639, 13.808], [3.478, 0.266, 11.616], [5.676, 3.385, 15.646], [7.726, 5.748, 17.589], [6.24, 7.014, 18.341], [9.829, 5.4, 13.973], [10.298, 0.785, 12.165], [0.59, 7.202, 15.684], [10.209, 0.192, 16.102], [1.81, 2.107, 11.714], [9.145, 4.098, 11.765], [3.304, 10.264, 13.724], [2.34, 8.12, 18.029], [6.484, 1.371, 14.54], [8.707, 9.176, 16.113], [1.941, 1.317, 13.759], [9.795, 8.64, 11.613], [3.885, 4.039, 15.063], [5.054, 8.747, 17.957], [9.465, 5.496, 16.051]]}, "notes_on_the_results": {"known_limit": "Where our DFT code holds a lanthanide's 4f shell in the core, it uses pslibrary's PAW files with an added f projector. That projector was set by agreement with VASP, so a repeat in VASP isn't wholly independent. "}, "run_times": ["melt and quench of 2 cells with the learned potential PET-MAD, 64 runs (166 atoms): 2,627 to 6,850 s each on 4 vCPUs (AMD EPYC, Intel Xeon).", "r²SCAN relaxation in our DFT code, 128 runs (166 atoms): 137 to 1,995 s each on 16 vCPUs (AMD EPYC, Intel Xeon).", "HSE06 single point in our DFT code, 4 runs (166 atoms): 693 to 1,357 s each on 16 vCPUs (AMD EPYC, Intel Xeon)."]}